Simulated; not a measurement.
{"formula": "Sc2Pt2In", "space_group": "P4/mbm", "property": "Bader charges", "method": {"name": "r²SCAN, with Bader's analysis of the density", "program": "our DFT code", "known_error": "In our tests on over 100 crystals, our DFT code's and VASP's mean charges of an element differed by 0.01 e in the median, and by about 0.3 e at most, in perchlorates, where our DFT code's match a calculation with all the electrons."}, "notes": ["A Bader charge is not an oxidation state: in a salt it's usually smaller, and in an alloy it also counts how the atoms share the space.", "Our own script averages the atoms' charges, and gives any maximum of the density on a bond between two like atoms of a non-metal or metalloid to those atoms.", "Electrons between the atoms, as in an electride, count as an atom's unless the density has a maximum there.", "The values leave out spin–orbit coupling."], "structure": {"cell": {"a": 7.553, "c": 3.336}, "sites": [["Sc", "4g", 0.165, 0.665, 0], ["Pt", "4h", 0.3673, 0.8673, 0.5], ["In", "2b", 0, 0, 0.5]], "relaxed_in": "r²SCAN", "starting_structure": "a calculated one from the Alexandria database"}, "values": {"mean_charges_e": {"Sc": 1.66, "Pt": -1.64, "In": -0.04}, "mean_basin_volumes_Å3": {"Sc": 10.5, "Pt": 25.5, "In": 23.1}}, "ground_state": {"method": "r²SCAN", "program": "our DFT code", "energy_above_hull_meV_per_atom": 1, "magnetic_order": "none"}, "run_times": {"this_property": ["Our DFT code, r²SCAN single point with Bader charges (10 atoms, 450 k-points): 25 s on 4 vCPUs (AMD EPYC)."]}}